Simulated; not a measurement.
{"formula": "RbH2PO3Se", "space_group": "Cm", "property": "refractive index and optical absorption", "method": {"name": "r²SCAN by independent particles, moved to HSE06's gap, without excitons, local fields, phonons or spin–orbit coupling", "program": "dft", "known_error": "In our tests on 54 crystals with direct gaps over 1.2 eV, it missed the refractive index measured below the gap by 3% on average, while Abbe numbers were about a quarter too high, and absorption near the edge was often only half the measured."}, "notes": ["Local fields, which are strong in a molecule or a molecular ion, would lower the index most along its bonds, and can halve the birefringence.", "The remaining notes are on the crystal's structure and ground state.", "The gap in r²SCAN is typically 20 to 30% too narrow, by our tests."], "caution": "Some of these results are doubtful; see the notes after them.", "structure": {"cell": {"a": 6.659, "b": 6.497, "c": 6.216, "beta": 107.3}, "sites": [["Rb", "2a", 0, 0, 0], ["H", "4b", 0.1661, 0.1997, 0.5883], ["P", "2a", 0.4943, 0, 0.5156], ["O", "2a", 0.2645, 0, 0.5116], ["O", "4b", 0.1048, 0.3097, 0.665], ["Se", "2a", 0.55, 0, 0.1955]], "relaxed_in": "r²SCAN", "starting_structure": "a calculated one from the Alexandria database"}, "values": {"refractive_index_at_long_wavelengths": 1.72, "electronic_permittivity": 2.95, "refractive_index_at_589_nm": 1.74, "refractive_index_at_589_nm_by_polarisation": {"at 33° from a": 1.68, "along b": 1.69, "at 16° from c": 1.85}, "birefringence_at_long_wavelengths": 0.155, "birefringence_at_589_nm": 0.168, "abbe_number": 38, "onset_of_direct_absorption_at_1_per_μm_eV": 5.22, "onset_above_band_gap_eV": 0.11, "onset_of_direct_absorption_at_10_per_μm_eV": 6.3, "direct_absorption_at_589_nm_per_μm": 0, "efficiency_of_an_ideal_solar_cell_0.5_μm_thick_by_direct_absorption_percent": 0.0}, "ground_state": {"method": "r²SCAN", "program": "dft", "energy_above_hull_meV_per_atom": 0, "magnetic_order": "none"}, "notes_on_the_results": {"notes": ["Every transition is moved up by 0.65 eV, which makes the least direct gap 5.17 eV, as in HSE06. The band gap in HSE06 is 5.11 eV, and without phonons nothing is absorbed between the two.", "The transition across r²SCAN's least direct gap, at Γ, is allowed: its Kane energy 2|p|²/m is 2.25 eV, as a mean over polarisations. That is summed over the 2 transitions within about 0.03 eV of the lowest.", "Some polarisation reaches 1 per μm at 5.20 eV, and at 5.96 eV all of them do, a spread of 0.77 eV. The first polarisation lies along b and the last at 9° from c, 90° apart.", "Up to 12 eV, the mean ε₂, smoothed by 0.1 eV, has peaks of 4.5 at 8.1 eV and 3.8 at 9.7 eV.", "Spin–orbit coupling, which is left out, narrows the least direct gap by 0.12 eV, and may move the onsets by as much.", "The onsets share the error of HSE06's gap. In our tests on crystals other than halides to which it gave 4 to 6 eV, HSE06 missed 14 measured band gaps by 0.4 eV on average, nearly always too narrow, and 28 edges of absorption by as much, either way."]}, "run_times": {"this_property": ["HSE06 single point with band energies (8 atoms, 45 k-points, bands at 5 k-points): 5 s on 16 vCPUs (AMD EPYC).", "r²SCAN single point with independent-particle optics (8 atoms, 147 k-points, 52 bands, k·p interpolation between the k-points): 28 s on 4 vCPUs (Intel Xeon).", "r²SCAN single point with independent-particle optics (8 atoms, 147 k-points, 1 k-point for the optics, 17 empty bands): 17 s on 4 vCPUs (Intel Xeon).", "Together these used 4.3 vCPU-minutes."]}}